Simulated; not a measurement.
{"formula": "Hf2ZrIn3", "space_group": "Cmmm", "property": "Bader charges", "method": {"name": "r²SCAN, with Bader's analysis of the density", "program": "our DFT code", "known_error": "In our tests on over 100 crystals, our DFT code's and VASP's mean charges of an element differed by 0.01 e in the median, and by about 0.3 e at most, in perchlorates, where our DFT code's match a calculation with all the electrons."}, "notes": ["A Bader charge is not an oxidation state: in a salt it's usually smaller, and in an alloy it also counts how the atoms share the space.", "Our own script averages the atoms' charges, and gives any maximum of the density on a bond between two like atoms of a non-metal or metalloid to those atoms.", "Electrons between the atoms, as in an electride, count as an atom's unless the density has a maximum there.", "The values leave out spin–orbit coupling."], "values": {"mean_charges_e": {"Hf": 0.78, "Zr": 0.89, "In": -0.82}, "mean_basin_volumes_Å3": {"Hf": 18.8, "Zr": 18.0, "In": 24.6}}, "structure": {"cell": {"a": 4.406, "b": 13.227, "c": 4.435}, "sites": [["Hf", "4i", 0, 0.332, 0], ["Zr", "2a", 0, 0, 0], ["In", "2c", 0.5, 0, 0.5], ["In", "4j", 0, 0.1672, 0.5]], "relaxed_in": "r²SCAN", "starting_structure": "a calculated one from the Alexandria database"}, "ground_state": {"method": "r²SCAN", "program": "our DFT code", "energy_above_hull_meV_per_atom": 0, "magnetic_order": "none"}, "run_times": {"this_property": ["Our DFT code, r²SCAN single point with Bader charges (6 atoms, 672 k-points): 30 s on 4 vCPUs (AMD EPYC)."]}}